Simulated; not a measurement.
{"formula": "Y4GeS3", "space_group": "R-3m", "property": "relaxed structure and formation energy", "method": {"name": "r²SCAN", "program": "dft", "known_error": "On compounds other than oxides and halides in our tests, it missed measured formation enthalpies by 0.06 eV per atom and volumes by 1.6% on average. Its competing phases and elements may have used any of our builds. Put on one zero, their energies agreed within 0.13 meV per atom in nine of ten, but about one magnetic run in fifty ended in another state."}, "notes": ["A learned potential took the relaxation's first steps, and DFT finished it. No distortion of lower symmetry was looked for, except any that an order of spins or orbitals brings, so the crystal may be unstable against one.", "The hull is built from a list of measured and predicted phases of these elements, in the same method. Most of those were relaxed by a learned potential and then loosely by DFT, which in a few left the potential's cell as it was.", "In our tests the cohesive energies of 22 transition metals missed by 0.4 eV per atom on average, and a compound carries its elements' errors in proportion.", "The states at the Fermi level are averaged over about 0.1 eV.", "A label such as Y1 counts that element's sites, in the structure's order.", "The formation energy is relative to hcp Y (ferromagnetic in r²SCAN, unlike the real metal; the moments lower that metal by about 40 meV per Y atom), diamond Ge and orthorhombic S₈.", "The relaxed crystal is itself among the listed phases, one from the Materials Project."], "structure": {"cell": {"a": 3.993, "c": 38.906}, "sites": [["Y", "6c", 0, 0, 0.1275], ["Y", "6c", 0, 0, 0.3751], ["Ge", "3a", 0, 0, 0], ["S", "3b", 0, 0, 0.5], ["S", "6c", 0, 0, 0.2472]], "relaxed_in": "r²SCAN", "before_relaxation": {"source": "a calculated one from the Materials Project", "space_group": "R-3m", "cell": {"a": 3.993, "c": 38.879}, "sites": [["Y", "6c", 0, 0, 0.1279], ["Y", "6c", 0, 0, 0.3752], ["Ge", "3a", 0, 0, 0], ["S", "3b", 0, 0, 0.5], ["S", "6c", 0, 0, 0.2472]]}}, "values": {"formation_energy_eV_per_atom": -1.977, "energy_above_hull_meV_per_atom": 61, "cohesive_energy_eV_per_atom": 5.63, "band_gap_eV": 0.0, "states_at_fermi_level_per_eV_per_atom": 0.26, "unenhanced_sommerfeld_coefficient_mJ_per_K2_per_mol_of_atoms": 0.62, "density_g_per_cm3": 4.86, "volume_Å3_per_atom": 22.38, "magnetic_order": "none", "dimensions_of_bonding": 3, "is_polar": false, "nearest_neighbours_Å": {"Y–S": 2.76, "Y–Ge": 2.82}, "neighbours": {"Y1": "6 S (3 at 2.76 and 3 at 2.81 Å) [YS₆ octahedron]", "Y2": "3 Ge at 2.82 Å and 3 S at 2.88 Å", "Ge": "6 Y at 2.82 Å [octahedron]", "S1": "6 Y at 2.76 Å", "S2": "6 Y (3 at 2.81 and 3 at 2.88 Å)"}, "shortest_distances_of_other_pairs_Å": {"Y–Y": 3.82, "Ge–Ge": 3.99}, "lowest_mixture_of_other_formulas": [{"formula": "Y5GeS4", "space_group": "I4/m", "share_of_atoms": 0.625, "formation_energy_eV_per_atom": -2.082, "structure_is_from": "Alexandria"}, {"formula": "Y3GeS2", "space_group": "Immm", "share_of_atoms": 0.375, "formation_energy_eV_per_atom": -1.944, "structure_is_by_analogy": true}], "energy_above_that_mixture_meV_per_atom": 53}, "notes_on_the_results": {"notes": ["Through its 6 S, Y1 shares edges with 12 Y, and corners with 6 Y (Y–S–Y 178 to 180°). Through its 3 S, Y2 shares edges with 3 Y, and corners with 9 Y (Y–S–Y 88 to 178°). That count leaves out Ge.", "The crystal lies 61 meV per atom above another structure of this formula, one built by analogy with a form of Ce₄GeS₃, in space group I4/mmm. That structure has a formation energy of −2.038 eV per atom and 22.3 Å³ per atom, and is listed with 8 atoms in its primitive cell. On its own mesh of k-points, that structure's gap is zero in r²SCAN.", "No lower state came from starting with parallel or opposed spins.", "Its electrons could fill whole bands, but these overlap the next by at least 1.18 eV."]}, "run_times": {"relaxation_and_ground_state": ["r²SCAN single point, 11 runs: from 4 s (8 atoms, 200 k-points, light settings) to 42 s (16 atoms, 100 k-points, spin-polarised, light settings) on 4 vCPUs, summing to 2.1 min.", "r²SCAN relaxation (8 atoms, 256 k-points, 5 steps): 7 s on 4 vCPUs (AMD EPYC 9R45).", "r²SCAN single point with band energies (8 atoms, 256 k-points, bands at 140 k-points): 9 s on 16 vCPUs (Intel Xeon).", "Together these used 11 vCPU-minutes."]}}